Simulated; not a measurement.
{"formula": "Bi4Ge3O12", "space_group": "I-43d", "property": "surface energy and band edges", "of": {"face": "(1 0 0)", "termination": "half a plane of Bi, with O (out of GeO4) at 0.42 Å, half a plane of O at 0.99 Å, half a plane of Ge at 1.72 Å, 2 O at 2.13 Å, half a plane of O at 2.46 Å, 2 Bi at 2.64 Å, GeO3 (out of GeO4) at 3.05 Å, half a plane of Bi at 3.45 Å and 2 O at 3.63 Å beneath it as cut"}, "method": {"name": "r²SCAN on a slab, with HSE06 for the band edges that are marked so", "program": "dft", "known_error": "In our tests on ten faces, ionisation energies were on average 0.4 eV off in HSE06 and 0.8 in r²SCAN, and up to 1.1 and 1.7 too low (MgO), and seven faces' affinities 0.3 and 0.4 eV off on average, and up to 0.9 and 1.2; the surface energy is untested."}, "notes": ["The band edges are the crystal's own, and leave out the face's states in the gap.", "The cut isn't flat, but goes round some atoms.", "The cut breaks 18.0 Bi–O (2.18 to 2.61 Å) bonds per nm², for the two new faces together.", "The slab is bare and stoichiometric. A learned potential (PET-OMat) chose its cut and starting positions, from which r²SCAN relaxed it, with its middle held. A reconstruction may have been missed.", "The remaining notes are on the crystal's structure and ground state.", "With spin–orbit coupling a gap in r²SCAN is usually too narrow, so it needn't be nearer the real one than the gap without."], "caution": "Some of these results are doubtful; see the notes after them.", "structure": {"cell": {"a": 10.543}, "sites": [["Bi", "16c", 0.0865, 0.0865, 0.0865], ["Ge", "12a", 0.375, 0, 0.25], ["O", "48e", 0.0383, 0.1237, 0.6804]], "relaxed_in": "r²SCAN", "starting_structure": "a measured one from the Crystallography Open Database", "slab": {"atoms": 114, "thickness_A": 15.8, "surface_cell": {"a": 10.54, "b": 10.54, "gamma": 90.0}}}, "values": {"surface_energy_J_per_m2": 0.96, "ionisation_energy_eV": 5.91, "electron_affinity_eV": 1.73, "ionisation_energy_hse06_eV": 6.39, "electron_affinity_hse06_eV": 1.43, "gap_at_face_eV": 3.03, "filled_surface_states_above_valence_top_eV": 0.35, "empty_surface_states_below_conduction_bottom_eV": 0.8, "tensile_surface_stress_averaged_over_directions_N_per_m": -0.1, "outer_atoms_move_out_from_slab_middle_A": {"Bi": -0.31}}, "ground_state": {"method": "r²SCAN", "program": "dft", "energy_above_hull_meV_per_atom": 0, "magnetic_order": "none"}, "notes_on_the_results": {"notes": ["Relaxing moves O atoms by up to 1.4 Å, so the values are of a face that has rearranged, and may no longer end as it was cut.", "The values leave out spin–orbit coupling, which takes the crystal's gap from 4.18 to 3.71 eV, and can move both band edges.", "Another cut of this face gives 1.01 J/m².", "The remaining notes are on the crystal's structure and ground state.", "The ground state's band edges weren't searched for again with spin–orbit coupling, so its gap with that may be too wide.", "Without spin–orbit coupling, a wide gap in r²SCAN of an oxide of Bi is typically within about 10% of the measured edge of absorption."]}, "run_times": {"this_property": ["The learned potential PET-OMat, first guess at the structure, which DFT may not use (38 atoms): 11 s on 4 vCPUs (Intel Xeon).", "The learned potential PET-OMat, screening and relaxations of candidate slabs, 6 runs: from 7 s (at most 128 atoms) to 6.9 min (at most 200 atoms, 5 faces) on 16 vCPUs, summing to 21 min.", "r²SCAN relaxation in a fixed cell, 7 runs (cell with vacuum): from 71 s (76 atoms, 4 k-points, 8 steps) to 3.1 min (152 atoms, 2 k-points, 10 steps) on 16 vCPUs (AMD EPYC), summing to 14 min.", "r²SCAN single point, 16 runs: from 26 s (76 atoms, 4 k-points, cell with vacuum) to 13 min (190 atoms, 24 k-points, cell with vacuum) on 16 vCPUs (AMD EPYC), summing to 43 min.", "r²SCAN single point, 5 runs (38 atoms): from 28 s (20 k-points) to 2.5 min (66 k-points) on 4 vCPUs (AMD EPYC), summing to 5.7 min.", "r²SCAN single point, 2 runs (228 atoms, 24 k-points, cell with vacuum): 25 to 29 min each on 32 vCPUs (Intel Xeon).", "r²SCAN single point with band energies, 3 runs (114 atoms, cell with vacuum): from 2.3 min (4 k-points, bands at 12 k-points) to 3.9 min (9 k-points, bands at 14 k-points) on 16 vCPUs (AMD EPYC), summing to 8.6 min.", "r²SCAN single point with band energies, 2 runs (38 atoms, bands at 1 k-point): 15 s (2×2×2 k-mesh) and 23 s (3×3×3 k-mesh) on 4 vCPUs (AMD EPYC).", "HSE06 single point with band energies (38 atoms, 2×2×2 k-mesh, bands at 2 k-points): 55 s on 16 vCPUs (AMD EPYC).", "HSE06 single point, 3 runs (76 atoms, 4 k-points, cell with vacuum): 21 to 34 min each on 32 vCPUs (AMD EPYC), summing to 82 min.", "Together these used 96 vCPU-hours.", "These runs were for 6 cuts of its faces together."]}}